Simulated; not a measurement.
{"formula": "C2H8CaO6P2", "space_group": "C2/c", "property": "electric field gradients and quadrupole couplings", "method": {"name": "r²SCAN+rVV10", "program": "dft", "known_error": "In our tests on 74 crystals, 83 quadrupole couplings of various elements lay typically 10% from the measured ones, and within 25% four times in five, though small ones can be far off."}, "notes": ["The gradients are for atoms at rest. Vzz is the tensor's principal value of largest size. A coupling is the size of eQVzz/h, for the isotope's tabulated quadrupole moment Q (Stone, IAEA, INDC(NDS)-0833, 2021). A site's number counts its element's sites in the structure's order.", "Our tests had no ²H. Where water or a CH₃, NH₃ or NH₄ group turns, a measured coupling is an average, and can be far smaller.", "The remaining notes are on the crystal's structure and ground state.", "The gap in r²SCAN+rVV10 is typically 20 to 30% too narrow, by our tests."], "caution": "Some of these results are doubtful; see the notes after them.", "structure": {"cell": {"a": 19.898, "b": 5.556, "c": 7.246, "beta": 108.25}, "sites": [["Ca", "4e", 0, 0.127, 0.25], ["H", "8f", 0.1021, 0.2922, 0.6336], ["H", "8f", 0.1797, 0.3183, 0.2742], ["H", "8f", 0.1986, 0.0864, 0.1309], ["H", "8f", 0.2269, 0.3851, 0.1071], ["C", "8f", 0.1851, 0.2763, 0.1327], ["P", "8f", 0.103, 0.3263, 0.9459], ["O", "8f", 0.0448, 0.1809, 0.9861], ["O", "8f", 0.0875, 0.4057, 0.4186], ["O", "8f", 0.1172, 0.2087, 0.7627]], "relaxed_in": "r²SCAN+rVV10", "starting_structure": "a calculated one from the Materials Project"}, "values": {"sites": {"Ca": {"Vzz_1e21_V_per_m2": 2.53, "asymmetry": 0.97, "isotope": "43Ca", "quadrupole_coupling_size_MHz": 2.5, "highest_NQR_line_MHz": 0.481}, "H1": {"Vzz_1e21_V_per_m2": 2.69, "asymmetry": 0.1, "isotope": "2H", "quadrupole_coupling_size_MHz": 0.186, "highest_NQR_line_MHz": 0.144}, "H2": {"Vzz_1e21_V_per_m2": 2.81, "asymmetry": 0.01, "isotope": "2H", "quadrupole_coupling_size_MHz": 0.194, "highest_NQR_line_MHz": 0.146}, "H3": {"Vzz_1e21_V_per_m2": 2.84, "asymmetry": 0.01, "isotope": "2H", "quadrupole_coupling_size_MHz": 0.197, "highest_NQR_line_MHz": 0.148}, "H4": {"Vzz_1e21_V_per_m2": 2.85, "asymmetry": 0.01, "isotope": "2H", "quadrupole_coupling_size_MHz": 0.197, "highest_NQR_line_MHz": 0.148}, "C": {"Vzz_1e21_V_per_m2": 0.22, "asymmetry": 0.86}, "P": {"Vzz_1e21_V_per_m2": 4.43, "asymmetry": 0.4}, "O1": {"Vzz_1e21_V_per_m2": 7.39, "asymmetry": 0.19, "Vzz_axis": "towards a neighbouring P", "isotope": "17O", "quadrupole_coupling_size_MHz": 4.57, "highest_NQR_line_MHz": 1.36}, "O2": {"Vzz_1e21_V_per_m2": 7.82, "asymmetry": 0.46, "Vzz_axis": "towards a neighbouring P", "isotope": "17O", "quadrupole_coupling_size_MHz": 4.84, "highest_NQR_line_MHz": 1.4}, "O3": {"Vzz_1e21_V_per_m2": 11.8, "asymmetry": 0.66, "Vzz_axis": "at 29° to the line to its nearest atom, an H", "isotope": "17O", "quadrupole_coupling_size_MHz": 7.31, "highest_NQR_line_MHz": 2.05}}}, "ground_state": {"method": "r²SCAN+rVV10", "program": "dft", "energy_above_hull_meV_per_atom": 22, "magnetic_order": "none"}, "notes_on_the_results": {"notes": ["By Löwdin's projections, O1's p orbital along the axis of Vzz holds 1.56 electrons, and the two across it 1.77 each on average; O2's p orbital along the axis of Vzz holds 1.56 electrons, and the two across it 1.77 each on average; O3's p orbital along the axis of Vzz holds 1.46 electrons, and the two across it 1.81 each on average. These counts move charge from anions to cations, so they compare only between sites with like neighbours, and to about 0.03 electron. In our tests such counts followed large changes of a gradient, but not always those of about 10%.", "Where the asymmetry is near 1, Vzz's sign and axis say little."]}, "run_times": {"this_property": ["r²SCAN+rVV10 single point with electric field gradients (38 atoms, 135 k-points): 15 s on 16 vCPUs (AMD EPYC).", "r²SCAN+rVV10 single point (38 atoms, 135 k-points): 17 s on 16 vCPUs (AMD EPYC).", "Together these used 8.5 vCPU-minutes."]}}